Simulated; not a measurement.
{"formula": "BaMoO3", "space_group": "P4/mmm", "property": "a calculation that gave no result", "of": {"calculation": "magnetocrystalline anisotropy", "settings": {"functional": "r2SCAN", "self-consistent": false}}, "method": {"name": "magnetocrystalline anisotropy, for the crystal as relaxed in r²SCAN+U (U = 2.7 eV on Mo)", "program": "dft"}, "notes": ["The remaining notes are on the crystal's structure and ground state.", "r²SCAN+U can choose the wrong magnetic order, or give one to a crystal that really has none.", "With a U, an order of the d orbitals can distort a crystal far more than it really does."], "caution": "The crystal's structure or ground state is in some doubt; see the notes after the results.", "structure": {"cell": {"a": 4.133, "c": 3.968}, "sites": [["Ba", "1a", 0, 0, 0], ["Mo", "1d", 0.5, 0.5, 0.5], ["O", "1c", 0.5, 0.5, 0], ["O", "2e", 0, 0.5, 0.5]], "relaxed_in": "r²SCAN+U (U = 2.7 eV on Mo)", "starting_structure": "a calculated one from the Materials Project"}, "ground_state": {"method": "r²SCAN+U", "program": "dft", "energy_above_hull_meV_per_atom": 20, "magnetic_order": "antiferromagnetic"}, "notes_on_the_results": {"notes": ["The anisotropy is not settled, since the spins' response to spin–orbit coupling could not be solved.", "The remaining notes are on the crystal's structure and ground state.", "The crystal's relaxation began in space group Pm-3m with 5 atoms in the primitive cell, and didn't keep that symmetry.", "The crystal lies 20 meV per atom above another structure of this formula, one built by analogy with a form of SrMoO₃, in space group P4/mmm too but with its atoms arranged differently.", "Against the structure on which the magnetic orders were first compared, the lowest one's relaxation strains the crystal by up to 2.9%.", "The crystal comes out as a metal with its U, which suits insulators: a U favours moments, and an order of charges or orbitals that would open a gap can be missed."]}, "run_times": {"this_calculation": ["r²SCAN single point with force-theorem magnetic anisotropy, stopped by an error (10 atoms, 432 k-points, spin-polarised): 16 s on 16 vCPUs (AMD EPYC)."]}}